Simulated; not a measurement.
{"title": "Solution and diffusion of C in amorphous Ru₇₂B₂₈", "host": "amorphous Ru₇₂B₂₈", "guest": "C", "method": "Plane-wave PAW DFT in VASP 6.6.1, as means over periodic cells of 100 to 120 atoms that learned potentials quenched. The learned potential PET-MAD-S 1.6 mapped the guest's sites and hops. r²SCAN chose among them, and relaxed the lowest site and the highest saddle. PBEsol and RPBE are single points on those structures, scaled to their own volumes of the host, and may themselves prefer others. The searches, relaxations and vibrations used 400 eV, the k-point (¼, ¼, ¼), Gaussian smearing of 0.15 eV and, for most elements, cheaper PAW files. The final single points used 500 eV, a shifted 2×2×2 mesh and smearing of 0.1 eV, extrapolated to none, with the files B_GW, C_GW_new, Ru_pv. Atoms were moved without spin. r²SCAN's final run was repeated from starting moments for the glass alone, and for another structure if that or a rough test of its own gained over 0.01 eV. The lower counts, and the other methods have no spin. r²SCAN favours moments, so a few μB in a cell needn't mean that the real glass is magnetic. The potential's own forces on the glass alone were subtracted from it, and we added weak springs against the glass's rearrangements, which it puts too low. Sites and tops were ranked by DFT's single points, less the potential's estimate of their further relaxation, and it also chose the steps of DFT's relaxations. The highest saddle was converged on DFT's forces, has a negative curvature along its mode, and was relaxed to both sides. The energies of the other sites and tops are r²SCAN's single points at structures that the potential relaxed, and so are too high, and can lie over the converged saddle. The chain's neighbours and jumps are all the potential's, and its sample of places is spread evenly over the potential's ranking.", "lab_check": "This sort of case hasn't been checked against measurements. For H in metallic glasses, the same calculation mostly gave barriers that were too high, by 30 to 80%, and too low a D.", "known_errors": "Six cells with H, O or F were repeated in r²SCAN in four ways: on a 3×3×3 mesh, at 600 eV with more exact PAW files, relaxed on the final settings, and in a second program (our DFT code). The activation energy of diffusion moved by at most 0.08 eV or 6%, and the solution energy by at most 0.03 eV or 14% for H, and 0.11 eV or 3% for O and F. The search can err by more. A harder map, from another seed, changed neither energy in three cells with H. In six with O or F it left the solution energy alone, and changed the activation energy by −7 to +3%, or once by −13% through a fall of the glass's own. In three with Cl it moved the solution energy by −0.9 to +0.2 eV (up to 70%), and the activation energy by −8 to +39%. Relaxing four more sites in DFT gave a lower total energy in 2 of 12 cells with O or F, by 8 and 24% of the activation energy, perhaps through falls of the glass's own. No other guest had these tests. They came before a further search, with the guest in each host atom's place, which a cell names if it had it. Between the cells of one glass, the activation energy of diffusion has a standard deviation of about 15%. The solution energy's is 0.06 eV for H in alloys and 0.2 eV in nitrides and carbides (of a typical 0.4 eV), 0.2 to 0.3 eV for N, O and F (about 10%), 0.3 to 0.4 eV for B, C and Cl (35 to 50%), and 0.2, 0.45 and 0.7 eV for He, S and Ar (about 20%). Br's is 0.7 eV, as large as its typical value. A smaller difference between two hosts may be chance.", "the_host": {"cells": "3 periodic cells with no surface, chosen from four or five for a low energy and no strong Bragg peak, though so small a cell can be partly ordered or demixed. Learned potentials quenched them from the melt (NEP89, under 1 GPa, at about 10, 40 and 600 K/ps). The learned PET-MAD-S 1.6 annealed each briefly and kept whichever of 270 or more local disturbances, swaps of unlike atoms among them, lowered it, and r²SCAN relaxed it to about zero stress, in our DFT code, which also gave its density and modulus. Such a glass can still settle further, and a deposited film can be more porous, less pure or crystalline.", "atoms_in_a_cell": {"B": 30, "Ru": 78}, "density_g_cm3": 10.73, "rough_bulk_modulus_GPa": 310.0}, "definitions": "The guest is one added, neutral atom in a cell of fixed size. No atom is taken out, so a slow reaction with the film could end lower. Its solution energy is that of the lowest site found, over the glass and one atom's share of diamond, in the same method. The activation energy of permeation is that of the highest saddle on the lowest chain of hops found that repeats without end, in whichever direction is easiest, from the same zero, and can be negative. That of diffusion is the difference of the two. Both are for a dilute guest that has found the lowest site, with no pores, surfaces or other guests, and none of the three includes vibrations. A chain restores the glass once in each period, so any easier way that leaves it changed, as by trading places with its atoms, is missed. Sites at which the potential shows that the glass has had a fall of its own aren't used. Where DFT still finds that the glass's moves at the site or the saddle lower it without the guest, that energy counts from the lower glass. The guest's own damage can hide such a fall, and none is taken out of the total energies of the chain and the other places. Vibrations are the guest's own, harmonic, with the host held, and at the saddle the two highest count. All three can be real there, since the unstable mode also moves the host. A zero-point term is to be added to its energy. D can be off by several orders of magnitude, and by most when cold. It's the chain's mean squared jump times the quantum harmonic rate from the lowest site over the highest saddle, with no tunnelling, no other sites filled and no other saddles. Its mean over the cells is geometric. A partial volume comes from the rise in pressure and the host's rough bulk modulus, and so does the estimated change at a relaxed volume, which isn't included in any value. Neighbours are at most 15% farther than the nearest atom, or 28% once each distance is divided by the sum of the two covalent radii. atoms_near gives the x, y and z from the guest, in Å, of the atoms within 3.4 Å. Charges are Bader's.", "means_over_the_cells": {"solution_energy_eV": {"r²SCAN": 0.3, "PBEsol": 0.19, "RPBE": 0.28}, "activation_energy_of_permeation_eV": {"r²SCAN": 2.01, "PBEsol": 1.94, "RPBE": 1.83}, "activation_energy_of_diffusion_eV": {"r²SCAN": 1.71, "PBEsol": 1.75, "RPBE": 1.55}, "zero-point_terms_eV": {"r²SCAN": {"activation_energy_of_diffusion": -0.02}}, "log10_of_D_in_m²_per_s": {"25 °C": {"r²SCAN": -35.5, "PBEsol": -36.2, "RPBE": -32.9, "spread": 3.3}, "100 °C": {"r²SCAN": -29.7, "PBEsol": -30.2, "RPBE": -27.6, "spread": 2.6}, "400 °C": {"r²SCAN": -19.4, "PBEsol": -19.7, "RPBE": -18.2, "spread": 1.5}}}, "methods_agree_on_the_sign_of": {"solution_energy": true, "activation_energy_of_permeation": true}, "methods'_spread_as_a_%_of_the_activation_energy_of_diffusion": 11, "by_cell": {"cell 1": {"search": "On the potential, 220 starts, 100 shakes of the lower sites and 471 rough paths gave sites at 136 places over 1 Å apart, and 76 saddles. No saddles were found to join 14 of the paths that were refined, which count by their highest points. In its further search for the lowest site, 1038 starts had the guest in a host atom's place, and that atom in a hole beside it.", "solution_energy_eV": {"r²SCAN": 0.15, "PBEsol": -0.01, "RPBE": 0.15}, "activation_energy_of_permeation_eV": {"r²SCAN": 2.09, "PBEsol": 2.03, "RPBE": 1.87}, "activation_energy_of_diffusion_eV": {"r²SCAN": 1.94, "PBEsol": 2.04, "RPBE": 1.73}, "r²SCAN": {"lowest_site": {"neighbours_Å": "Ru 1.96, Ru 2.02, Ru 2.03, Ru 2.06, Ru 2.26, Ru 2.37", "charge_e": -0.73, "cell's_moment_μB": {"with_the_guest": 0.0, "glass_alone": 0.0}, "wavenumbers_per_cm": "290, 557, 695", "partial_volume_Å³": 4.4, "estimated_change_at_a_relaxed_volume_eV": -0.04, "host's_largest_move_Å": "B 4.95", "without_the_guest": "the glass relaxes to another state, at -0.03 eV on the searches' settings", "atoms_near": "Ru 1.65 -0.96 0.44; Ru -1.73 -1.04 0.09; Ru 0.76 1.67 0.86; Ru -1.05 1.18 -1.33; Ru 0.67 -0.86 -1.99; Ru -0.08 -0.41 2.34; Ru -1.94 1.43 1.35; Ru 2.47 1.13 -1.09; B 0.79 2.42 -1.47; Ru -0.24 -2.91 1.03; Ru -2.04 -0.96 -2.52"}, "highest_saddle": {"neighbours_Å": "Ru 1.92, Ru 1.96, Ru 2.01, Ru 2.03, Ru 2.05", "charge_e": -0.71, "cell's_moment_μB": {"with_the_guest": 0.0, "glass_alone": 0.0}, "wavenumbers_per_cm": "314, 585, 792", "partial_volume_Å³": 9.3, "estimated_change_at_a_relaxed_volume_eV": -0.12, "host's_largest_move_Å": "Ru 0.61", "without_the_guest": "the glass relaxes back", "atoms_near": "Ru 0.77 1.56 -0.80; Ru -1.08 -1.37 0.89; Ru 1.50 -1.29 -0.36; Ru -0.89 -0.72 -1.67; Ru -0.90 1.31 1.30; Ru 1.07 -0.50 2.27; B -0.23 -2.67 -0.54; Ru -2.13 1.76 -1.02; B -1.08 -0.19 2.81; Ru 2.81 0.85 0.84"}, "total_energies_over_the_lowest_site's_on_the_searches'_settings_eV": {"an_even_sample_of_the_places": [["5 Ru", 0.95], ["6 Ru", 1.15], ["1 B, 6 Ru", 1.44], ["5 Ru", 1.69], ["1 B, 5 Ru", 1.52], ["1 B, 5 Ru", 1.73], ["1 B, 5 Ru", 1.72], ["1 B, 5 Ru", 2.39], ["1 B, 4 Ru", 2.28], ["5 Ru", 2.49]], "one_period_of_the_chain": [{"from": "6 Ru", "site_eV": 1.22, "jump_Å": 1.8, "through": "5 Ru", "converged_saddle_eV": 1.79}, {"from": "6 Ru", "site_eV": 2.05, "jump_Å": 0.5, "saddle": "none on the potential"}, {"from": "6 Ru", "site_eV": 1.88, "jump_Å": 1.2, "through": "5 Ru", "top_eV": 2.02}, {"from": "5 Ru", "site_eV": 1.73, "jump_Å": 0.0, "through": "5 Ru", "top_eV": 1.62}, {"from": "5 Ru", "site_eV": 1.34, "jump_Å": 1.9, "through": "5 Ru", "rough_path's_top_eV": 1.58}, {"from": "1 B, 5 Ru", "site_eV": 2.03, "jump_Å": 0.5, "through": "1 B, 5 Ru", "top_eV": 1.9}, {"from": "1 B, 5 Ru", "site_eV": 2.0, "jump_Å": 0.2, "through": "1 B, 5 Ru", "top_eV": 1.98}, {"from": "1 B, 5 Ru", "site_eV": 1.64, "jump_Å": 0.7, "through": "1 B, 5 Ru", "top_eV": 2.11}, {"from": "1 B, 4 Ru", "site_eV": 2.18, "jump_Å": 0.4, "through": "1 B, 4 Ru", "top_eV": 1.84}, {"from": "1 B, 4 Ru", "site_eV": 1.84, "jump_Å": 0.9, "through": "1 B, 5 Ru", "top_eV": 1.89}, {"from": "1 B, 4 Ru", "site_eV": 1.76, "jump_Å": 1.6, "through": "1 B, 4 Ru", "top_eV": 1.91}, {"from": "1 B, 5 Ru", "site_eV": 1.0, "jump_Å": 0.8, "through": "1 B, 6 Ru", "top_eV": 0.96}, {"from": "5 Ru", "site_eV": 0.89, "jump_Å": 2.7, "through": "4 Ru", "top_eV": 1.76}, {"from": "5 Ru", "site_eV": 1.08, "jump_Å": 1.5, "through": "6 Ru", "top_eV": 1.36}, {"from": "5 Ru", "site_eV": 1.29, "jump_Å": 1.5, "through": "4 Ru", "top_eV": 1.55}, {"from": "6 Ru", "site_eV": 1.2, "jump_Å": 1.1, "through": "1 B, 5 Ru", "top_eV": 1.6}, {"from": "1 B, 6 Ru", "site_eV": 1.57, "jump_Å": 1.6, "through": "5 Ru", "top_eV": 1.98}, {"from": "6 Ru", "site_eV": 1.7, "jump_Å": 0.4, "through": "6 Ru", "top_eV": 1.71}, {"from": "5 Ru", "site_eV": 1.62, "jump_Å": 1.0, "through": "5 Ru", "rough_path's_top_eV": 1.55}, {"from": "6 Ru", "site_eV": 1.56, "jump_Å": 1.2, "through": "5 Ru", "top_eV": 1.66}, {"from": "1 B, 5 Ru", "site_eV": 1.65, "jump_Å": 0.7, "through": "6 Ru", "converged_saddle_eV": 1.71}, {"from": "6 Ru", "site_eV": 1.83, "jump_Å": 1.2, "saddle": "none on the potential"}, {"from": "6 Ru", "site_eV": 0.99, "jump_Å": 0.2, "through": "6 Ru", "top_eV": 1.14}]}}}, "cell 2": {"search": "On the potential, 220 starts, 100 shakes of the lower sites and 382 rough paths gave sites at 142 places over 1 Å apart, and 34 saddles. No saddles were found to join 8 of the paths that were refined, which count by their highest points. In its further search for the lowest site, 1036 starts had the guest in a host atom's place, and that atom in a hole beside it.", "solution_energy_eV": {"r²SCAN": 0.47, "PBEsol": 0.43, "RPBE": 0.43}, "activation_energy_of_permeation_eV": {"r²SCAN": 1.98, "PBEsol": 1.96, "RPBE": 1.81}, "activation_energy_of_diffusion_eV": {"r²SCAN": 1.51, "PBEsol": 1.53, "RPBE": 1.38}, "r²SCAN": {"lowest_site": {"neighbours_Å": "Ru 1.97, Ru 2.00, Ru 2.03, Ru 2.03, Ru 2.11", "charge_e": -0.72, "cell's_moment_μB": {"with_the_guest": 0.0, "glass_alone": 0.0}, "wavenumbers_per_cm": "409, 570, 686", "partial_volume_Å³": 6.8, "estimated_change_at_a_relaxed_volume_eV": -0.08, "host's_largest_move_Å": "B 2.40", "without_the_guest": "the glass relaxes to another state, at +0.15 eV on the searches' settings", "atoms_near": "Ru 0.00 1.07 1.66; Ru 1.36 1.10 -0.97; Ru -0.87 -1.40 1.18; Ru -1.23 1.17 -1.11; Ru 1.25 -1.62 -0.50; B 1.46 -0.55 -2.35; Ru -2.29 -1.33 -1.05; Ru 1.56 -1.27 2.20; Ru -2.84 0.18 1.16; B 0.67 -3.00 1.24; Ru 2.80 1.11 1.43"}, "highest_saddle": {"neighbours_Å": "Ru 1.87, Ru 1.91, Ru 1.96, Ru 2.22", "charge_e": -0.63, "cell's_moment_μB": {"with_the_guest": 0.0, "glass_alone": 0.0}, "wavenumbers_per_cm": "85i, 498, 848", "partial_volume_Å³": 9.1, "estimated_change_at_a_relaxed_volume_eV": -0.12, "host's_largest_move_Å": "Ru 0.79", "without_the_guest": "the glass relaxes back", "atoms_near": "Ru -1.32 -1.21 0.56; Ru 1.20 0.70 -1.32; Ru 0.10 1.66 1.04; Ru 1.19 -1.81 -0.51; B 1.50 -1.52 1.56; Ru -1.33 1.80 -1.66; Ru -2.38 -0.71 -1.62; Ru -1.35 0.19 2.80; Ru -0.08 -0.91 -3.03; Ru -2.73 1.50 0.64; Ru 1.24 0.05 2.94; B -0.46 -1.70 2.69; Ru 3.18 -0.35 0.89; B -1.24 3.12 0.20"}, "total_energies_over_the_lowest_site's_on_the_searches'_settings_eV": {"an_even_sample_of_the_places": [["6 Ru", 0.57], ["1 B, 4 Ru", 0.72], ["1 B, 6 Ru", 1.06], ["1 B, 6 Ru", 1.25], ["5 Ru", 1.54], ["2 B, 4 Ru", 1.63], ["6 Ru", 1.64], ["5 Ru", 1.71], ["1 B, 5 Ru", 2.03], ["2 B, 5 Ru", 2.29]], "one_period_of_the_chain": [{"from": "1 B, 6 Ru", "site_eV": 0.83, "jump_Å": 2.6, "through": "4 Ru", "converged_saddle_eV": 1.6}, {"from": "5 Ru", "site_eV": 0.68, "jump_Å": 2.2, "through": "5 Ru", "top_eV": 0.94}, {"from": "6 Ru", "site_eV": 0.26, "jump_Å": 2.6, "through": "6 Ru", "top_eV": 1.06}, {"from": "5 Ru", "site_eV": 0.36, "jump_Å": 2.7, "through": "5 Ru", "rough_path's_top_eV": 0.74}, {"from": "6 Ru", "site_eV": 0.51, "jump_Å": 1.6, "through": "5 Ru", "top_eV": 1.26}, {"from": "5 Ru", "site_eV": 0.94, "jump_Å": 0.7, "through": "5 Ru", "top_eV": 1.16}, {"from": "5 Ru", "site_eV": 1.24, "jump_Å": 2.1, "through": "4 Ru", "top_eV": 1.24}, {"from": "6 Ru", "site_eV": 0.62, "jump_Å": 2.3, "through": "1 B, 5 Ru", "top_eV": 1.37}, {"from": "1 B, 6 Ru", "site_eV": 0.77, "jump_Å": 0.8, "saddle": "none on the potential"}, {"from": "1 B, 4 Ru", "site_eV": 0.97, "jump_Å": 1.7, "through": "1 B, 5 Ru", "rough_path's_top_eV": 1.06}, {"from": "1 B, 5 Ru", "site_eV": 1.02, "jump_Å": 1.8, "through": "5 Ru", "rough_path's_top_eV": 1.12}]}}}, "cell 3": {"search": "On the potential, 220 starts, 100 shakes of the lower sites and 581 rough paths gave sites at 95 places over 1 Å apart, and 76 saddles. No saddles were found to join 26 of the paths that were refined, which count by their highest points. Of its 258 minima, 95 weren't used, as the glass there had made a move that, on the potential, also lowers it without the guest. In its further search for the lowest site, 1040 starts had the guest in a host atom's place, and that atom in a hole beside it.", "solution_energy_eV": {"r²SCAN": 0.29, "PBEsol": 0.14, "RPBE": 0.26}, "activation_energy_of_permeation_eV": {"r²SCAN": 1.96, "PBEsol": 1.82, "RPBE": 1.81}, "activation_energy_of_diffusion_eV": {"r²SCAN": 1.67, "PBEsol": 1.67, "RPBE": 1.55}, "r²SCAN": {"lowest_site": {"neighbours_Å": "Ru 2.01, Ru 2.02, Ru 2.04, Ru 2.08, Ru 2.09, Ru 2.28", "charge_e": -0.75, "cell's_moment_μB": {"with_the_guest": 0.0, "glass_alone": 0.0}, "wavenumbers_per_cm": "452, 502, 653", "partial_volume_Å³": 5.3, "estimated_change_at_a_relaxed_volume_eV": -0.06, "host's_largest_move_Å": "B 0.66", "without_the_guest": "the glass relaxes to another state, at -0.01 eV on the searches' settings", "atoms_near": "Ru -1.90 -0.32 -0.58; Ru 1.08 0.57 1.61; Ru 0.68 0.02 -1.93; Ru -0.29 1.99 -0.53; Ru 1.25 -1.68 0.00; Ru -0.74 -1.34 1.69; Ru 2.80 0.75 -0.39; Ru -0.61 -2.28 -1.75; B 0.06 2.66 1.59; B 1.60 -1.53 2.17; B -2.74 -0.56 1.42; B -2.39 1.76 -1.14"}, "highest_saddle": {"neighbours_Å": "Ru 1.89, Ru 1.90, Ru 2.05, Ru 2.13, Ru 2.31", "charge_e": -0.67, "cell's_moment_μB": {"with_the_guest": 0.0, "glass_alone": 0.0}, "wavenumbers_per_cm": "309, 413, 839", "partial_volume_Å³": 7.0, "estimated_change_at_a_relaxed_volume_eV": -0.09, "host's_largest_move_Å": "B 0.70", "without_the_guest": "the glass relaxes to another state, at -0.02 eV on the searches' settings", "atoms_near": "Ru 0.73 -1.17 1.29; Ru -0.35 1.73 -0.71; Ru 0.03 -1.15 -1.69; Ru 1.98 0.36 -0.68; Ru -0.68 1.03 1.95; B 0.90 0.83 -2.48; Ru -1.25 -2.62 0.20; Ru 2.05 1.63 1.58; Ru -3.02 0.71 0.51; B -1.77 2.49 0.80; Ru 2.18 -2.29 -0.62; Ru -2.61 -1.04 -1.65; Ru -1.97 -1.34 2.32; Ru -1.43 0.94 -2.92"}, "total_energies_over_the_lowest_site's_on_the_searches'_settings_eV": {"an_even_sample_of_the_places": [["6 Ru", 0.8], ["5 Ru", 1.18], ["1 B, 5 Ru", 1.58], ["1 B, 5 Ru", 1.63], ["6 Ru", 1.86], ["2 B, 4 Ru", 1.45], ["2 B, 5 Ru", 2.11], ["1 B, 5 Ru", 2.09], ["2 B, 5 Ru", 1.9], ["1 B, 4 Ru", 2.18]], "one_period_of_the_chain": [{"from": "6 Ru", "site_eV": 0.68, "jump_Å": 2.4, "through": "5 Ru", "converged_saddle_eV": 1.69}, {"from": "5 Ru", "site_eV": 0.95, "jump_Å": 1.4, "through": "5 Ru", "top_eV": 1.76}, {"from": "5 Ru", "site_eV": 1.32, "jump_Å": 0.1, "through": "5 Ru", "top_eV": 1.32}, {"from": "5 Ru", "site_eV": 1.29, "jump_Å": 2.8, "through": "4 Ru", "rough_path's_top_eV": 1.8}, {"from": "5 Ru", "site_eV": 1.1, "jump_Å": 1.5, "through": "5 Ru", "rough_path's_top_eV": 1.79}, {"from": "1 B, 5 Ru", "site_eV": 1.56, "jump_Å": 1.8, "through": "6 Ru", "rough_path's_top_eV": 1.55}, {"from": "5 Ru", "site_eV": 1.53, "jump_Å": 0.9, "through": "1 B, 5 Ru", "top_eV": 1.28}, {"from": "1 B, 5 Ru", "site_eV": 0.79, "jump_Å": 1.0, "through": "1 B, 5 Ru", "top_eV": 1.06}, {"from": "1 B, 4 Ru", "site_eV": 0.98, "jump_Å": 0.1, "through": "1 B, 4 Ru", "top_eV": 0.96}, {"from": "2 B, 4 Ru", "site_eV": 0.89, "jump_Å": 0.0, "saddle": "none on the potential"}, {"from": "2 B, 4 Ru", "site_eV": 1.1, "jump_Å": 2.1, "through": "1 B, 6 Ru", "converged_saddle_eV": 1.63}, {"from": "1 B, 4 Ru", "site_eV": 1.27, "jump_Å": 2.5, "through": "1 B, 4 Ru", "rough_path's_top_eV": 1.71}, {"from": "1 B, 5 Ru", "site_eV": 0.92, "jump_Å": 1.6, "through": "1 B, 5 Ru", "top_eV": 1.98}, {"from": "1 B, 5 Ru", "site_eV": 1.58, "jump_Å": 0.1, "through": "1 B, 5 Ru", "top_eV": 1.59}, {"from": "1 B, 5 Ru", "site_eV": 1.62, "jump_Å": 0.0, "saddle": "none on the potential"}, {"from": "1 B, 5 Ru", "site_eV": 1.75, "jump_Å": 1.0, "through": "1 B, 5 Ru", "rough_path's_top_eV": 1.78}, {"from": "1 B, 4 Ru", "site_eV": 1.53, "jump_Å": 1.7, "through": "1 B, 3 Ru", "converged_saddle_eV": 1.69}, {"from": "1 B, 4 Ru", "site_eV": 1.45, "jump_Å": 1.4, "through": "1 B, 4 Ru", "top_eV": 1.39}]}}}}, "doubts": ["Some of these results are doubtful; see the notes after them."], "notes_on_the_results": {"doubts": ["In cell 1, at the lowest site one of the host's B atoms has moved 4.9 Å, to another place. The search can miss lower sites of that sort, and the way to this one wasn't calculated.", "In cell 2, at the lowest site one of the host's B atoms has moved 2.4 Å, to another place. The search can miss lower sites of that sort, and the way to this one wasn't calculated."]}, "run_times": ["r²SCAN relaxation of the glass alone, in VASP, 3 runs (108 atoms): 470 to 600 s each on 16 vCPUs (AMD EPYC, Intel Xeon).", "a map of the guest's sites and hops on the learned potential PET-MAD-S 1.6, 3 runs (109 atoms): 3,526 to 6,294 s each on 32 vCPUs (AMD EPYC, Intel Xeon).", "r²SCAN single points, relaxations and vibrations at the guest's sites, in VASP, 6 runs (109 atoms): 1,709 to 5,581 s each on 32 vCPUs (Intel Xeon).", "final r²SCAN single point without spin, in VASP, 11 runs (108 to 109 atoms): 1,130 to 1,807 s each on 32 vCPUs (AMD EPYC, Intel Xeon).", "final r²SCAN single point with spin, in VASP, 3 runs (108 atoms): 2,206 to 3,525 s each on 32 vCPUs (AMD EPYC, Intel Xeon).", "r²SCAN single points with and without spin, in VASP, 8 runs (109 atoms): 551 to 803 s each on 16 vCPUs (AMD EPYC, Intel Xeon).", "final PBEsol single point without spin, in VASP, 11 runs (108 to 109 atoms): 368 to 724 s each on 32 vCPUs (AMD EPYC, Intel Xeon).", "final RPBE single point without spin, in VASP, 11 runs (108 to 109 atoms): 424 to 677 s each on 32 vCPUs (AMD EPYC, Intel Xeon).", "r²SCAN relaxation of the glass with its guest taken out, in VASP, 10 runs (108 atoms): 354 to 853 s each on 16 vCPUs (AMD EPYC, Intel Xeon).", "r²SCAN single points, saddles and vibrations along the guest's chains of hops, in VASP, 3 runs (109 atoms): 4,831 to 16,646 s each on 32 vCPUs (AMD EPYC).", "the guest in the host's atoms' places, on the learned potential PET-MAD-S 1.6, 3 runs (109 atoms): 1,439 to 3,786 s each on 32 vCPUs (AMD EPYC).", "r²SCAN single points of the guest's gas or crystal, in VASP (2 atoms): 66 s on 16 vCPUs (AMD EPYC).", "PBEsol single points of the guest's gas or crystal, in VASP (2 atoms): 42 s on 16 vCPUs (AMD EPYC).", "RPBE single points of the guest's gas or crystal, in VASP (2 atoms): 51 s on 16 vCPUs (AMD EPYC)."]}